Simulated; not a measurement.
{"series": "Permittivity and gap: perovskite BaZrO₃ with 1 Mg for Zr and 2 M for Zr in 8 formula units, in the lowest arrangement found, stress-free", "what_changes": "M", "about": "These values are gathered from the members' own records, and the series may have further members that aren't given here. A pair of members is compared in the methods that have both. The methods disagree on it if two put it in opposite orders, each by more than any stated margin, and it's otherwise too close to tell if one is within that margin. Signs are counted likewise. A percentage is null where the mean size is within the margin. Agreement between methods doesn't show that they're right.", "quantities": [{"quantity": "1000 over the mean static permittivity", "methods_and_checks": ["DFT in VASP at 0 K, in small ordered cells, from structures that the learned potential PET-MAD proposed. Each functional has its own relaxations. A ferroelectric cell's permittivity is that of one frozen domain. So a dopant or strain that makes it more polar can lower it here, and yet raise it at room temperature, by bringing the Curie point nearer. No such permittivity has a check against measurements. Of the checks against measurements that bear on such cells, r²SCAN+rVV10 passed 2 and missed 1, as the members' records say. It missed the check of changes with doping and alloying. A doped cell is one arrangement in one shape of cell, either of which can decide the sign of a change."], "members": [{"member": "Nb", "note": "As the cell repeats, its added Mg and Nb atoms form endless sheets of sites under 4 Å apart. Its own record lists a doubt.", "r²SCAN+rVV10": 16.1, "PBEsol": 14.2, "LDA": 17.5}, {"member": "Ta", "note": "As the cell repeats, its added Mg and Ta atoms form endless sheets of sites under 4 Å apart. Its own record lists a doubt.", "r²SCAN+rVV10": 20.5, "PBEsol": 17.8, "LDA": 20.6}], "agreement": {"margin": 0.4, "all methods": {"on_each_member's_sign": {"agree": 2, "disagree": 0}, "on_each_pair's_order": {"agree": 1, "disagree": 0}}, "PBEsol against r²SCAN+rVV10": {"on_each_member's_sign": {"agree": 2, "disagree": 0}, "on_each_pair's_order": {"agree": 1, "disagree": 0}, "mean_difference": -2.3, "mean_absolute_difference_as_percent_of_the_mean_size": 12.6, "mean_absolute_difference_in_changes_between_members_as_percent_of_their_mean_size": 18.2}, "LDA against r²SCAN+rVV10": {"on_each_member's_sign": {"agree": 2, "disagree": 0}, "on_each_pair's_order": {"agree": 1, "disagree": 0}, "mean_difference": 0.75, "mean_absolute_difference_as_percent_of_the_mean_size": 4.1, "mean_absolute_difference_in_changes_between_members_as_percent_of_their_mean_size": 29.5}}}, {"quantity": "the permittivity between fields of ±1 MV/cm along the most polarisable axis", "methods_and_checks": ["DFT in VASP at 0 K, in small ordered cells, from structures that the learned potential PET-MAD proposed. Each functional has its own relaxations. For such cells it has no check against measurements. A doped cell is one arrangement in one shape of cell, either of which can decide the sign of a change."], "members": [{"member": "Nb", "note": "As the cell repeats, its added Mg and Nb atoms form endless sheets of sites under 4 Å apart. Its own record lists a doubt.", "r²SCAN+rVV10": 62.3, "PBEsol": 67.6, "LDA": 55.2}, {"member": "Ta", "note": "As the cell repeats, its added Mg and Ta atoms form endless sheets of sites under 4 Å apart. Its own record lists a doubt.", "r²SCAN+rVV10": 48.2, "PBEsol": 55.9, "LDA": 48.7}], "agreement": {"margin": 1.7, "all methods": {"on_each_member's_sign": {"agree": 2, "disagree": 0}, "on_each_pair's_order": {"agree": 1, "disagree": 0}}, "PBEsol against r²SCAN+rVV10": {"on_each_member's_sign": {"agree": 2, "disagree": 0}, "on_each_pair's_order": {"agree": 1, "disagree": 0}, "mean_difference": 6.5, "mean_absolute_difference_as_percent_of_the_mean_size": 11.8, "mean_absolute_difference_in_changes_between_members_as_percent_of_their_mean_size": 17.0}, "LDA against r²SCAN+rVV10": {"on_each_member's_sign": {"agree": 2, "disagree": 0}, "on_each_pair's_order": {"agree": 1, "disagree": 0}, "mean_difference": -3.3, "mean_absolute_difference_as_percent_of_the_mean_size": 6.9, "mean_absolute_difference_in_changes_between_members_as_percent_of_their_mean_size": 53.9}}}, {"quantity": "the gap, in eV", "methods_and_checks": ["DFT in VASP at 0 K, in small ordered cells, from structures that the learned potential PET-MAD proposed. Each functional has its own relaxations, but for the hybrids and any G₀W₀, which are on the r²SCAN+rVV10 structures. Of the checks against measurements that bear on such cells, HSE06 passed 1 and missed none, as the members' records say. A doped cell is one arrangement in one shape of cell, either of which can decide the sign of a change."], "members": [{"member": "Nb", "note": "As the cell repeats, its added Mg and Nb atoms form endless sheets of sites under 4 Å apart. Its own record lists a doubt.", "r²SCAN+rVV10": 3.1, "PBEsol": 2.68, "LDA": 2.7, "HSE06": 4.11, "dielectric-dependent hybrid": 4.42}, {"member": "Ta", "note": "As the cell repeats, its added Mg and Ta atoms form endless sheets of sites under 4 Å apart. Its own record lists a doubt.", "r²SCAN+rVV10": 3.41, "PBEsol": 2.93, "LDA": 2.94, "HSE06": 4.41, "dielectric-dependent hybrid": 4.76}], "agreement": {"margin": 0.02, "all methods": {"on_each_member's_sign": {"agree": 2, "disagree": 0}, "on_each_pair's_order": {"agree": 1, "disagree": 0}}, "PBEsol against r²SCAN+rVV10": {"on_each_member's_sign": {"agree": 2, "disagree": 0}, "on_each_pair's_order": {"agree": 1, "disagree": 0}, "mean_difference": -0.45, "mean_absolute_difference_as_percent_of_the_mean_size": 13.8, "mean_absolute_difference_in_changes_between_members_as_percent_of_their_mean_size": 19.4}, "LDA against r²SCAN+rVV10": {"on_each_member's_sign": {"agree": 2, "disagree": 0}, "on_each_pair's_order": {"agree": 1, "disagree": 0}, "mean_difference": -0.435, "mean_absolute_difference_as_percent_of_the_mean_size": 13.4, "mean_absolute_difference_in_changes_between_members_as_percent_of_their_mean_size": 22.6}, "HSE06 against r²SCAN+rVV10": {"on_each_member's_sign": {"agree": 2, "disagree": 0}, "on_each_pair's_order": {"agree": 1, "disagree": 0}, "mean_difference": 1.01, "mean_absolute_difference_as_percent_of_the_mean_size": 30.9, "mean_absolute_difference_in_changes_between_members_as_percent_of_their_mean_size": 3.2}, "dielectric-dependent hybrid against r²SCAN+rVV10": {"on_each_member's_sign": {"agree": 2, "disagree": 0}, "on_each_pair's_order": {"agree": 1, "disagree": 0}, "mean_difference": 1.33, "mean_absolute_difference_as_percent_of_the_mean_size": 41.0, "mean_absolute_difference_in_changes_between_members_as_percent_of_their_mean_size": 9.7}}}]}